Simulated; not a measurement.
{"formula": "PtGe3P2", "space_group": "P1", "property": "refractive index and optical absorption", "method": {"name": "r²SCAN by independent particles, moved to HSE06's gap, without excitons, local fields, phonons or spin–orbit coupling", "program": "dft", "known_error": "In our tests on 54 crystals with direct gaps over 1.2 eV, it missed the refractive index measured below the gap by 3% on average, while Abbe numbers were about a quarter too high, and absorption near the edge was often only half the measured."}, "notes": ["If p, d or f levels of Pt form a band edge, spin–orbit coupling mixes them, which can shrink the spread between polarisations.", "The onsets share the error of HSE06's gap. In our tests on nine compounds of Pd, Pt or Ir without moments, none an oxide, fluoride or chloride, HSE06 missed the measured gap by 0.3 eV on average, either way.", "Coordinates of k are in the reciprocal axes of the conventional cell."], "caution": "The crystal's structure or ground state is in some doubt; see the notes after the results.", "structure": {"cell": {"a": 5.017, "b": 5.652, "c": 8.308, "alpha": 91.63, "beta": 93.28, "gamma": 108.49}, "sites": [["Pt", "1a", 0, 0, 0], ["Pt", "1a", 0.1477, 0.2831, 0.4434], ["Ge", "1a", 0.2032, 0.7261, 0.8415], ["Ge", "1a", 0.3245, 0.0293, 0.2495], ["Ge", "1a", 0.5024, 0.2961, 0.6769], ["Ge", "1a", 0.7044, 0.6121, 0.1135], ["Ge", "1a", 0.8173, 0.8826, 0.5189], ["Ge", "1a", 0.8197, 0.2447, 0.1978], ["P", "1a", 0.3332, 0.3879, 0.9247], ["P", "1a", 0.4353, 0.6684, 0.3334], ["P", "1a", 0.6516, 0.968, 0.7687], ["P", "1a", 0.9486, 0.5424, 0.6035]], "relaxed_in": "r²SCAN", "starting_structure": "a calculated one from the Alexandria database"}, "values": {"refractive_index_at_long_wavelengths": 4.36, "electronic_permittivity": 19.0, "refractive_index_at_589_nm": 4.8, "refractive_index_at_589_nm_by_polarisation": {"at 33° from c": 4.32, "at 22° from a": 4.83, "at 20° from b": 5.27}, "birefringence_at_long_wavelengths": 0.33, "birefringence_at_589_nm": 0.952, "abbe_number": null, "onset_of_direct_absorption_at_1_per_μm_eV": 0.97, "onset_above_band_gap_eV": 0.54, "onset_of_direct_absorption_at_10_per_μm_eV": 1.54, "direct_absorption_at_589_nm_per_μm": 34, "efficiency_of_an_ideal_solar_cell_0.5_μm_thick_by_direct_absorption_percent": 8.1}, "ground_state": {"method": "r²SCAN", "program": "dft", "energy_above_hull_meV_per_atom": 81, "magnetic_order": "none"}, "notes_on_the_results": {"notes": ["Every transition is moved up by 0.29 eV, which makes the least direct gap 0.94 eV, as in HSE06. The band gap in HSE06 is 0.43 eV, and without phonons nothing is absorbed between the two.", "The transition across r²SCAN's least direct gap, at a point near k = (0.31, 0.06, −0.53), is allowed: its Kane energy 2|p|²/m is 1.51 eV, as a mean over polarisations.", "Some polarisation reaches 1 per μm at 0.94 eV, and at 1.21 eV all of them do, a spread of 0.27 eV. The first polarisation lies at 30° from b and the last at 32° from a, 89° apart.", "Up to 8 eV, the mean ε₂, smoothed by 0.1 eV, has a peak of 22 at 3.0 eV.", "Light of 589 nm lies above the direct gap, so the index there is the real part of a complex one, which we haven't tested and which can change fast with the wavelength. The mean index doesn't rise from 656 nm to 486, where it is 5.09 and 4.79, so it has no Abbe number.", "Sunlight (AM1.5G) offers 66.8 mA/cm² above the band gap of 0.43 eV, of which a film 500 nm thick on a mirror, with no reflection at its front, absorbs 49.6 by direct transitions. With only the radiative loss of a perfect absorber with that gap, a film's efficiency would be 8.1%. With so indirect a gap a real film also absorbs with a phonon's help, as silicon does, and could be far more efficient.", "The remaining notes are on the crystal's structure and ground state.", "In r²SCAN, a gap as narrow as this crystal's is often half the real one, or less."]}, "run_times": {"this_property": ["HSE06 single point with band energies, 3 runs (12 atoms, 80 k-points): from 47 s (bands at 10 k-points) to 51 s (bands at 15 k-points) on 16 vCPUs (AMD EPYC), summing to 2.5 min.", "r²SCAN single point with independent-particle optics (12 atoms, 168 k-points, 84-point k-mesh for the optics, 125 bands, k·p interpolation between the k-points): 43 s on 16 vCPUs (AMD EPYC).", "r²SCAN single point with independent-particle optics (12 atoms, 168 k-points, 1 k-point for the optics, 27 empty bands): 30 s on 16 vCPUs (AMD EPYC).", "Together these used 59 vCPU-minutes."]}}